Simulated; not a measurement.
{"material": "amorphous Al₀.₈Be₀.₂O₁.₄ on 4H-SiC", "family": "amorphous insulators on GaN and silicon carbide", "design": {"channel": "4H-SiC", "host": "Al", "guest": "Be", "share": 0.2, "nitrogen": 0}, "what": "one cell of amorphous Al₀.₈Be₀.₂O₁.₄", "formula": "Al44Be11O77", "method": "Quenched from the melt with the learned potential PET-MAD, which also gave the vibrations, and relaxed with its cell in r²SCAN (our DFT code). The gap with vibrations is from one snapshot, so its difference from the gap at rest is noisy. A gap is at Γ. It passes over one filled level for every 20 anions, and up to as many empty ones that are spread over fewer than ten atoms. Our DFT code is version 0.2.0, and VASP is version 6.6.1, in our patched build r10. PET-MAD gives forces in two ways, as the gradient of its energy and by a quicker direct prediction, which needn't agree with it. This cell was quenched with the gradient, and the glasses in the method's own check against measurements with the direct forces. The optical permittivity is from r²SCAN in VASP.", "check_against_measurements": {"summary": "Barriers for holes were compared with 18 photoemission values from three groups, mostly of simple oxides on GaN. A change of insulator within one group's values was 0.63 eV off, against 1.03 eV for predicting no change, but among the metal oxides alone it was hardly better than predicting no change. Barriers for electrons failed the same check (1.6 eV off, no better than no change), and oxynitrides, the interface's own dipole and the other properties are unchecked.", "properties": {"barrier for holes": {"bar": "missed, with an error in a change of 0.63 eV, where 0.5 was allowed and predicting no change gives 1.03", "least_change_taken_as_resolved": "0.65 eV"}}, "failed": {"barrier for electrons": "an error in a change of 1.63 eV, against a bar of 0.50 and 1.60 for predicting no change"}}, "known_limit": "Against 12 measured cases on GaN and SiC, ten of this method's conduction edges were within about 0.8 eV, as often high as low. MgO's was about 3 eV too low, and that of an oxide of Al and Ti 1.5 eV too high. So a change in the barrier for electrons between insulators was no better than predicting none.", "caveats": ["By our own rule, a cell is partly crystallised if its cations' strongest Bragg peak is over half a perfect crystal's. Glassy ones have 0.15 to 0.4 of it, and some lie between.", "The hybrid's gaps of these glasses can miss those of real films by about 2 eV either way. Silica's is 9.9 eV against a measured 8.9 (Afanas'ev and Stesmans, 2000), and MgO's barriers on GaN are 2.3 eV for holes and 0.1 for electrons, against a measured 1.2 and 2.8 (Supardan and colleagues, 2019)."], "quench_ps": 15.0, "partly_crystallised": false, "density_g_cm3": 2.907, "optical_permittivity_zz": 2.708, "gap_ev": {"r2scan": 4.282, "hse06": 5.373, "dielectric_dependent_pbe0": 7.319, "dielectric_dependent_pbe0_with_vibrations": 7.01}, "cations": {"Al": {"anions_around": 4.318, "median_bond_angstrom": 1.792}, "Be": {"anions_around": 3.455, "median_bond_angstrom": 1.586}}, "largest_force_left_ev_angstrom": 0.037, "structure_from_learned_potential": {"lattice_angstrom": [[11.288, 0.0, 0.0], [0.0, 11.288, 0.0], [0.0, 0.0, 11.288]], "sites_fractional": [["O", 0.4279, 0.8812, 0.9194], ["O", 0.3197, 0.6992, 0.2108], ["O", 0.8669, 0.1207, 0.3342], ["Al", 0.5444, 0.2393, 0.2977], ["Al", 0.4386, 0.7687, 0.2778], ["Be", 0.8136, 0.7421, 0.0139], ["O", 0.2872, 0.0294, 0.7682], ["O", 0.7516, 0.378, 0.1291], ["Al", 0.5563, 0.0493, 0.4999], ["O", 0.6504, 0.987, 0.398], ["Al", 0.0441, 0.88, 0.2625], ["Be", 0.2083, 0.1838, 0.4544], ["O", 0.2838, 0.4742, 0.0952], ["Al", 0.0441, 0.3682, 0.2445], ["Be", 0.1687, 0.2491, 0.9821], ["O", 0.5719, 0.5447, 0.4642], ["Al", 0.3933, 0.3502, 0.841], ["Be", 0.1461, 0.4851, 0.0465], ["O", 0.8525, 0.271, 0.9247], ["Al", 0.6383, 0.7525, 0.7014], ["Al", 0.603, 0.2358, 0.6929], ["Al", 0.362, 0.1286, 0.8598], ["O", 0.8745, 0.0536, 0.7794], ["Be", 0.7956, 0.3386, 0.6138], ["O", 0.0494, 0.4927, 0.1604], ["O", 0.0664, 0.7415, 0.1996], ["Al", 0.2135, 0.7234, 0.9426], ["O", 0.9745, 0.548, 0.5912], ["O", 0.4751, 0.1474, 0.4077], ["O", 0.2273, 0.615, 0.5877], ["O", 0.4392, 0.3197, 0.2254], ["O", 0.3602, 0.6569, 0.9476], ["O", 0.899, 0.4705, 0.811], ["O", 0.6555, 0.3305, 0.3584], ["O", 0.8125, 0.6882, 0.4768], ["Be", 0.7939, 0.3714, 0.8469], ["O", 0.4886, 0.8698, 0.1301], ["Al", 0.8838, 0.8791, 0.8355], ["Be", 0.1381, 0.8661, 0.4984], ["Al", 0.7961, 0.5856, 0.8396], ["O", 0.2012, 0.8764, 0.0044], ["O", 0.2525, 0.7732, 0.7962], ["Al", 0.8012, 0.9856, 0.3615], ["Al", 0.9512, 0.1718, 0.856], ["O", 0.0454, 0.8995, 0.8294], ["O", 0.4407, 0.9639, 0.5684], ["O", 0.5413, 0.0978, 0.2053], ["O", 0.7537, 0.4408, 0.5378], ["O", 0.8974, 0.9186, 0.9954], ["Al", 0.1691, 0.1143, 0.2005], ["O", 0.9125, 0.3691, 0.3333], ["Al", 0.1824, 0.9034, 0.7549], ["O", 0.4709, 0.426, 0.9481], ["O", 0.2257, 0.2309, 0.1118], ["Al", 0.7778, 0.0106, 0.6625], ["Al", 0.5905, 0.9341, 0.2534], ["O", 0.5459, 0.3183, 0.5712], ["O", 0.7296, 0.5673, 0.2934], ["Al", 0.0006, 0.6296, 0.1142], ["O", 0.7331, 0.306, 0.7308], ["O", 0.1084, 0.625, 0.999], ["Al", 0.7829, 0.9953, 0.0725], ["O", 0.5853, 0.7491, 0.8538], ["O", 0.8953, 0.2661, 0.5607], ["Al", 0.3132, 0.0422, 0.6136], ["O", 0.7381, 0.627, 0.6995], ["O", 0.1593, 0.3951, 0.568], ["O", 0.601, 0.7473, 0.2842], ["Al", 0.765, 0.4153, 0.2793], ["Al", 0.4187, 0.7534, 0.828], ["O", 0.1556, 0.5029, 0.8052], ["O", 0.2934, 0.0095, 0.1744], ["Al", 0.4637, 0.8026, 0.5379], ["Al", 0.0616, 0.9646, 0.9922], ["O", 0.0366, 0.2125, 0.232], ["O", 0.1641, 0.8519, 0.3652], ["O", 0.6882, 0.7709, 0.0576], ["Al", 0.2298, 0.4946, 0.6789], ["O", 0.8331, 0.1385, 0.1039], ["Be", 0.9228, 0.1395, 0.2053], ["O", 0.3639, 0.4504, 0.463], ["Al", 0.0451, 0.2918, 0.6067], ["Al", 0.1911, 0.7079, 0.2918], ["Al", 0.6631, 0.666, 0.4138], ["O", 0.1912, 0.3752, 0.3106], ["O", 0.7438, 0.9453, 0.2128], ["O", 0.3028, 0.1924, 0.5632], ["O", 0.7552, 0.8713, 0.7316], ["Be", 0.4415, 0.5679, 0.4567], ["O", 0.8498, 0.6489, 0.1061], ["O", 0.1336, 0.5983, 0.3887], ["O", 0.2456, 0.1218, 0.3438], ["Al", 0.2968, 0.348, 0.1868], ["Al", 0.5742, 0.8482, 0.9821], ["O", 0.8405, 0.9615, 0.5278], ["Al", 0.415, 0.544, 0.0401], ["Al", 0.3543, 0.9372, 0.0495], ["O", 0.2771, 0.2557, 0.8846], ["O", 0.3619, 0.4121, 0.7012], ["O", 0.9158, 0.8741, 0.3457], ["Al", 0.6838, 0.6506, 0.1647], ["O", 0.4152, 0.0845, 0.995], ["Al", 0.2119, 0.4694, 0.4349], ["O", 0.7088, 0.4743, 0.9078], ["O", 0.857, 0.7244, 0.8849], ["O", 0.6188, 0.7792, 0.5339], ["O", 0.033, 0.2742, 0.7594], ["O", 0.4065, 0.7027, 0.4285], ["O", 0.094, 0.3679, 0.982], ["O", 0.4454, 0.9159, 0.3402], ["O", 0.1947, 0.94, 0.5956], ["Al", 0.5573, 0.1195, 0.0455], ["Al", 0.8252, 0.57, 0.5811], ["Al", 0.3834, 0.0553, 0.2971], ["O", 0.6281, 0.2511, 0.0126], ["Al", 0.6227, 0.4157, 0.0248], ["O", 0.4629, 0.7411, 0.6791], ["O", 0.6465, 0.0961, 0.6253], ["O", 0.0531, 0.9998, 0.1633], ["O", 0.4765, 0.2165, 0.7857], ["O", 0.6471, 0.9975, 0.9928], ["O", 0.0711, 0.1179, 0.9484], ["O", 0.0351, 0.7861, 0.5464], ["O", 0.0781, 0.199, 0.4818], ["Al", 0.8939, 0.8187, 0.4906], ["Al", 0.9372, 0.2311, 0.4126], ["O", 0.5644, 0.5543, 0.1029], ["Be", 0.7785, 0.2575, 0.0455], ["Al", 0.0837, 0.6377, 0.54], ["Al", 0.3916, 0.3314, 0.5668], ["Al", 0.0397, 0.4144, 0.8449], ["Be", 0.6266, 0.4134, 0.4837]]}, "structure_after_r2scan": {"lattice_angstrom": [[11.168, -0.189, -0.071], [-0.189, 11.096, -0.052], [-0.071, -0.052, 11.614]], "sites_fractional": [["O", 0.4291, 0.8839, 0.9223], ["O", 0.3163, 0.6931, 0.2205], ["O", 0.8584, 0.1303, 0.337], ["Al", 0.5444, 0.2358, 0.2932], ["Al", 0.4385, 0.7617, 0.2869], ["Be", 0.8105, 0.7381, 0.0112], ["O", 0.2913, 0.0269, 0.7667], ["O", 0.7541, 0.381, 0.1295], ["Al", 0.5548, 0.0469, 0.492], ["O", 0.6494, 0.9868, 0.3932], ["Al", 0.046, 0.8775, 0.2636], ["Be", 0.1985, 0.1753, 0.4557], ["O", 0.2868, 0.4748, 0.0951], ["Al", 0.0438, 0.3661, 0.2458], ["Be", 0.1706, 0.248, 0.9808], ["O", 0.5739, 0.5392, 0.4587], ["Al", 0.3931, 0.3516, 0.8355], ["Be", 0.1473, 0.4828, 0.048], ["O", 0.8559, 0.2695, 0.9249], ["Al", 0.6373, 0.7513, 0.7047], ["Al", 0.601, 0.2322, 0.6892], ["Al", 0.3656, 0.1261, 0.8628], ["O", 0.8776, 0.0552, 0.776], ["Be", 0.7949, 0.3419, 0.6219], ["O", 0.0495, 0.4865, 0.1573], ["O", 0.0628, 0.7333, 0.208], ["Al", 0.2129, 0.7211, 0.9401], ["O", 0.9707, 0.5475, 0.595], ["O", 0.4695, 0.1407, 0.3981], ["O", 0.2284, 0.6318, 0.5948], ["O", 0.4407, 0.3215, 0.2277], ["O", 0.3606, 0.6571, 0.9479], ["O", 0.9041, 0.4714, 0.8109], ["O", 0.6583, 0.3288, 0.358], ["O", 0.8105, 0.6892, 0.4784], ["Be", 0.7968, 0.3688, 0.8488], ["O", 0.4915, 0.8743, 0.127], ["Al", 0.8817, 0.8839, 0.8347], ["Be", 0.1394, 0.8657, 0.4973], ["Al", 0.7996, 0.5845, 0.8356], ["O", 0.2029, 0.875, 0.0042], ["O", 0.252, 0.7727, 0.7992], ["Al", 0.8009, 0.9863, 0.3596], ["Al", 0.9557, 0.1732, 0.8569], ["O", 0.0454, 0.8977, 0.8292], ["O", 0.437, 0.9606, 0.5617], ["O", 0.5628, 0.1053, 0.1993], ["O", 0.7511, 0.4381, 0.5425], ["O", 0.8976, 0.925, 0.991], ["Al", 0.1637, 0.1142, 0.196], ["O", 0.9137, 0.372, 0.3352], ["Al", 0.1803, 0.8999, 0.753], ["O", 0.4724, 0.4281, 0.9426], ["O", 0.2241, 0.2322, 0.1105], ["Al", 0.7795, 0.0117, 0.6589], ["Al", 0.588, 0.9445, 0.2469], ["O", 0.544, 0.3114, 0.5682], ["O", 0.7335, 0.571, 0.292], ["Al", 0.9997, 0.6246, 0.1134], ["O", 0.7316, 0.3061, 0.7335], ["O", 0.1059, 0.6228, 0.0006], ["Al", 0.7854, 0.9929, 0.0754], ["O", 0.5858, 0.7517, 0.8552], ["O", 0.8916, 0.2677, 0.5685], ["Al", 0.3155, 0.0412, 0.6169], ["O", 0.7367, 0.6251, 0.7007], ["O", 0.1588, 0.4023, 0.5707], ["O", 0.5989, 0.7427, 0.2845], ["Al", 0.7652, 0.4175, 0.2765], ["Al", 0.4187, 0.7557, 0.8302], ["O", 0.1663, 0.511, 0.8034], ["O", 0.2961, 0.0154, 0.1739], ["Al", 0.4618, 0.7954, 0.5455], ["Al", 0.064, 0.9628, 0.9921], ["O", 0.0328, 0.2107, 0.2238], ["O", 0.1667, 0.8504, 0.3677], ["O", 0.689, 0.7725, 0.059], ["Al", 0.2365, 0.5066, 0.6778], ["O", 0.827, 0.1433, 0.1072], ["Be", 0.9063, 0.1558, 0.2124], ["O", 0.361, 0.4476, 0.4679], ["Al", 0.045, 0.2941, 0.6109], ["Al", 0.1879, 0.7021, 0.2985], ["Al", 0.6628, 0.6662, 0.4117], ["O", 0.1934, 0.3741, 0.3075], ["O", 0.747, 0.9435, 0.2133], ["O", 0.299, 0.189, 0.5593], ["O", 0.7557, 0.8714, 0.7285], ["Be", 0.4435, 0.563, 0.4554], ["O", 0.8486, 0.647, 0.102], ["O", 0.1326, 0.5923, 0.3968], ["O", 0.2267, 0.111, 0.3459], ["Al", 0.2992, 0.3499, 0.186], ["Al", 0.5747, 0.8489, 0.9839], ["O", 0.8403, 0.9656, 0.5264], ["Al", 0.4173, 0.5428, 0.0346], ["Al", 0.3572, 0.9398, 0.0522], ["O", 0.2798, 0.2531, 0.8852], ["O", 0.3642, 0.4153, 0.6993], ["O", 0.9199, 0.8802, 0.3493], ["Al", 0.6849, 0.6531, 0.1665], ["O", 0.4182, 0.0892, 0.9972], ["Al", 0.2095, 0.4612, 0.434], ["O", 0.7143, 0.4741, 0.9081], ["O", 0.8533, 0.7269, 0.8858], ["O", 0.6169, 0.7757, 0.5376], ["O", 0.0372, 0.2761, 0.7595], ["O", 0.4074, 0.6977, 0.4325], ["O", 0.0993, 0.3694, 0.975], ["O", 0.443, 0.9141, 0.3335], ["O", 0.1921, 0.9395, 0.5977], ["Al", 0.5648, 0.122, 0.0455], ["Al", 0.8214, 0.5734, 0.5826], ["Al", 0.3638, 0.0445, 0.3086], ["O", 0.6315, 0.2555, 0.0036], ["Al", 0.626, 0.4184, 0.0216], ["O", 0.4626, 0.7408, 0.6847], ["O", 0.6452, 0.0932, 0.6197], ["O", 0.058, 0.9887, 0.1581], ["O", 0.4744, 0.2156, 0.78], ["O", 0.6513, 0.9991, 0.9926], ["O", 0.0745, 0.1185, 0.9481], ["O", 0.0344, 0.7852, 0.5424], ["O", 0.0713, 0.2062, 0.4825], ["Al", 0.8949, 0.8232, 0.4898], ["Al", 0.926, 0.2397, 0.4234], ["O", 0.5666, 0.5528, 0.1007], ["Be", 0.7802, 0.2608, 0.0426], ["Al", 0.0836, 0.6357, 0.5424], ["Al", 0.3899, 0.3312, 0.5695], ["Al", 0.0475, 0.4206, 0.8431], ["Be", 0.6276, 0.4075, 0.4803]]}, "run_times": ["r²SCAN and HSE06 on the channel's crystal in our DFT code (8 atoms): 8 s on 16 vCPUs (Intel Xeon).", "melt and quench of the insulator on the channel with PET-MAD, 10 runs (300 atoms): 827 to 1,998 s each on 16 vCPUs (AMD EPYC, Intel Xeon).", "r²SCAN relaxation of the stack in our DFT code, 10 runs (396 atoms): 160 to 632 s each on 16 vCPUs (Intel Xeon).", "melt, quench and vibrations of the glass with PET-MAD, on its energy's gradient, 6 runs (132 atoms): 3,872 to 4,116 s each on 4 vCPUs (Intel Xeon).", "r²SCAN relaxation of the glass in our DFT code, 6 runs (132 atoms): 118 to 235 s each on 16 vCPUs (AMD EPYC).", "levels of the glass in our DFT code, once with HSE06 and twice with dielectric-dependent PBE0, 6 runs (132 atoms): 149 to 251 s each on 16 vCPUs (AMD EPYC, Intel Xeon)."]}